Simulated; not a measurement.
{"formula": "La3AuO6", "space_group": "P2/m", "property": "Seebeck coefficient against doping and temperature", "of": {"carriers": "electrons"}, "method": {"name": "Boltzmann equation at a constant relaxation time, on HSE06's bands with spin–orbit coupling, as our own script fitted them to its levels and r²SCAN's", "program": "The DFT code and BoltzTraP2 26.3.1", "known_error": "In our only tests with gaps over 1 eV in r²SCAN, on three oxides and TiCoSb, whose gaps reach 2.2 eV, it fell short of all 14 measured coefficients, typically by a third."}, "notes": ["BoltzTraP2 interpolated the bands from 202 k-points that symmetry leaves distinct, and misses further points near the edges by about 1 meV.", "Each mass is that of one parabolic band with as many electrons and the same conductivity or Seebeck coefficient.", "The values without an axis are for grains of all orientations side by side. In so low a symmetry the axes are the conductivity's principal ones, which are found anew at each doping and temperature.", "While one sign of carrier conducts, the coefficient depends on how the relaxation time changes with energy, and not on its length. The second set of values has scattering in proportion to the density of states, which in doped crystals missed measurements by more, nearly always falling short, and sometimes had the wrong sign.", "The highest power factor is sought among the dopings of 10¹⁷ to 10²¹ per cm³ that give the coefficient the carriers' own sign, and leave the Fermi level within 0.5 eV of the gap.", "Doping only moves the Fermi level in the static crystal's bands, which is crude at 10²¹ per cm³. Phonon drag and polarons are left out, and whether the crystal can be so doped or so heated isn't calculated.", "The remaining notes are on the crystal's structure and ground state.", "In our tests on compounds of Rh, Ir, Pd, Pt or Au with oxygen or a halogen, the gap in r²SCAN was typically 30 to 50% narrower than HSE06's, which may itself be too wide."], "structure": {"cell": {"a": 3.993, "b": 5.75, "c": 6.979, "beta": 104.16}, "sites": [["La", "1a", 0, 0, 0], ["La", "2n", 0.3859, 0.5, 0.726], ["Au", "1c", 0, 0, 0.5], ["O", "2j", 0.5, 0.2537, 0], ["O", "4o", 0.1378, 0.2494, 0.3336]], "relaxed_in": "r²SCAN", "starting_structure": "a guess, made by putting other elements into another crystal's structure, and relaxing or resizing it with learned potentials"}, "values": {"net_doping_per_cm3": [1e+18, 1e+19, 1e+20, 1e+21], "seebeck_coefficient_microvolt_per_K": {"300 K": [-548, -351, -168, -48], "600 K": [-641, -444, -250, -87], "900 K": [-691, -493, -297, -116]}, "seebeck_coefficient_with_scattering_by_density_of_states_microvolt_per_K": {"300 K": [-492, -297, -120, -35], "600 K": [-586, -388, -199, -63], "900 K": [-642, -444, -250, -86]}, "seebeck_coefficient_by_axis_microvolt_per_K": {"best conducting": {"300 K": [-551, -355, -172, -51], "600 K": [-648, -450, -258, -92], "900 K": [-699, -500, -304, -122]}, "second": {"300 K": [-541, -344, -160, -45], "600 K": [-630, -432, -240, -82], "900 K": [-681, -483, -287, -108]}, "third": {"300 K": [-546, -349, -163, -19], "600 K": [-624, -426, -229, -47], "900 K": [-660, -461, -263, -72]}}, "conductivity_over_relaxation_time_1e18_per_ohm_m_s": {"300 K": [0.023, 0.23, 2.2, 18], "600 K": [0.021, 0.21, 2.0, 18], "900 K": [0.019, 0.19, 1.9, 17]}, "conductivity_over_relaxation_time_by_axis_1e18_per_ohm_m_s": {"best conducting": {"300 K": [0.043, 0.43, 4.2, 39], "600 K": [0.041, 0.41, 4.0, 37], "900 K": [0.039, 0.39, 3.9, 36]}, "second": {"300 K": [0.018, 0.18, 1.7, 13], "600 K": [0.015, 0.15, 1.5, 12], "900 K": [0.014, 0.13, 1.3, 11]}, "third": {"300 K": [0.0072, 0.071, 0.69, 3.9], "600 K": [0.0061, 0.061, 0.59, 3.5], "900 K": [0.005, 0.05, 0.48, 3.1]}}, "fermi_level_above_the_conduction_band_bottom_eV": {"300 K": [-0.1, -0.04, 0.04, 0.21], "600 K": [-0.26, -0.14, -0.01, 0.2], "900 K": [-0.44, -0.26, -0.07, 0.18]}, "conductivity_mass_in_electron_masses": {"300 K": [1.2, 1.2, 1.3, 1.5], "600 K": [1.4, 1.4, 1.4, 1.6], "900 K": [1.5, 1.5, 1.5, 1.7]}, "seebeck_mass_in_electron_masses": {"300 K": [1.5, 1.5, 1.6, 1.6], "600 K": [1.6, 1.6, 1.6, 1.5], "900 K": [1.5, 1.5, 1.5, 1.4]}, "highest_power_factor_over_relaxation_time_1e10_W_per_m_K2_s": {"300 K": 6.5, "600 K": 16, "900 K": 25}, "doping_at_that_power_factor_per_cm3": {"300 K": 2e+20, "600 K": 4e+20, "900 K": 5e+20}, "seebeck_coefficient_at_that_power_factor_microvolt_per_K": {"300 K": -130, "600 K": -149, "900 K": -164}, "gap_of_these_bands_eV": 3.39}, "ground_state": {"method": "r²SCAN", "program": "dft", "energy_above_hull_meV_per_atom": 0, "magnetic_order": "none"}, "notes_on_the_results": {"notes": ["The bands are r²SCAN's, corrected by a fit to HSE06's own levels at 50 k-points. Near the edges the fit misses a point that is left out of it by about 3 meV, on average.", "The bands have a gap of 3.39 eV, against a gap of 2.16 eV in r²SCAN with spin–orbit coupling. HSE06 places f bands only roughly, so these results would be unreliable if the narrow f bands of La lay near a band edge, which this calculation doesn't tell.", "Within 0.3 eV of their bottom, the conduction bands have minima at the zone-boundary point k = (0, 0.5, 0.5) (one valley). Here k is in the reciprocal axes of the conventional cell. Valleys with a barrier of under 15 meV between them count as one."]}, "run_times": {"this_property": ["r²SCAN+SOC single point with band energies, 4 runs (10 atoms, 60 k-points): from 6 s (bands at 5 k-points) to 23 s (bands at 86 k-points) on 16 vCPUs, summing to 60 s.", "Gaussian-process model of a hybrid's correction to the bands, 3 runs: 1 s each on 4 vCPUs, summing to 3 s.", "HSE06+SOC single point with band energies, 2 runs (10 atoms, 30 k-points, light settings): 39 s (bands at 17 k-points) and 40 s (bands at 21 k-points) on 16 vCPUs (AMD EPYC).", "BoltzTraP2, band interpolation and Boltzmann transport (10 atoms, 8 bands, 202 irreducible k-points): 5 s on 4 vCPUs (AMD EPYC).", "BoltzTraP2, band interpolation and search for valleys (10 atoms, 8 bands, 202 irreducible k-points): 2 s on 4 vCPUs (AMD EPYC).", "Together these used 38 vCPU-minutes."]}}